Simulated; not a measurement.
{"material": "amorphous Sb₂₅Ge₁₁Se₆₄", "nominal_atomic_percent": {"Ge": 11.0, "Sb": 25.0, "Se": 64.0}, "how_its_cells_were_made": "A learned potential (a NEP) cooled 6 melts of about 100 atoms (starting temperature 1200 K) at 0.7 K/ps, under 0.3 GPa, and another, PET-MAD, annealed them. VASP, in r²SCAN+rVV10 without spin, then relaxed each glass's atoms and volume at 0 K. The melts were cooled under a load, which was chosen to bring six trial glasses near their measured densities. So fast a quench leaves more disorder than a real glass has, and the composition may really crystallise or unmix.", "cell": "Number 6 of 6. One cell's values scatter about the glass's.", "atoms_in_the_cell": {"Ge": 11, "Sb": 26, "Se": 66}, "structure": {"method": "A learned potential's quench, last relaxed in r²SCAN+rVV10 by our DFT code.", "cubic_cell_side_angstrom": 14.762, "positions_angstrom": {"Ge": [[11.19, 0.81, 4.22], [4.42, 13.63, 0.16], [13.84, 10.91, 13.04], [8.61, 9.88, 10.43], [1.25, 10.72, 4.42], [9.73, 12.45, 3.38], [1.7, 0.63, 8.13], [4.43, 0.65, 6.43], [0.31, 2.52, 10.95], [11.88, 3.19, 6.1], [10.47, 8.71, 12.69]], "Sb": [[10.42, 6.56, 1.08], [13.99, 12.62, 6.87], [4.88, 11.11, 12.27], [9.95, 6.25, 7.71], [3.57, 3.37, 4.48], [13.77, 4.4, 13.44], [10.81, 0.13, 0.32], [10.99, 12.57, 11.2], [6.23, 9.29, 7.49], [8.9, 0.64, 10.59], [2.34, 10.32, 9.96], [7.08, 1.1, 14.69], [13.78, 5.61, 8.85], [9.51, 9.12, 4.39], [2.79, 6.35, 0.36], [3.53, 12.18, 6.58], [6.78, 4.67, 13.51], [6.53, 3.41, 9.69], [10.18, 11.86, 7.14], [6.82, 7.35, 1.69], [3.71, 5.74, 8.42], [3.01, 1.62, 13.46], [13.33, 3.16, 2.16], [0.76, 7.28, 11.57], [2.87, 7.18, 4.07], [13.89, 11.3, 1.85]], "Se": [[12.34, 7.28, 7.38], [13.26, 6.37, 4.88], [13.05, 6.55, 11.22], [5.56, 13.51, 5.66], [5.55, 3.16, 0.54], [12.37, 11.37, 8.49], [10.54, 3.11, 4.12], [9.11, 1.71, 1.45], [4.87, 11.27, 8.62], [5.7, 2.44, 5.59], [10.12, 6.43, 13.26], [8.48, 11.97, 9.35], [7.52, 7.39, 4.93], [11.57, 11.44, 4.46], [0.99, 7.19, 8.55], [1.5, 0.59, 11.57], [14.5, 9.88, 11.0], [2.09, 0.65, 5.75], [0.56, 13.47, 8.96], [4.96, 4.14, 11.61], [9.47, 9.38, 7.05], [12.3, 9.34, 14.08], [3.44, 8.42, 1.79], [10.73, 3.74, 8.08], [10.76, 8.8, 10.34], [8.53, 10.11, 12.81], [3.99, 0.7, 8.79], [13.96, 4.31, 5.74], [3.65, 8.85, 11.68], [5.75, 7.01, 14.0], [11.25, 14.73, 9.77], [12.58, 0.2, 2.4], [8.96, 8.79, 1.27], [7.86, 11.1, 3.97], [12.54, 0.9, 6.19], [4.47, 11.26, 0.08], [2.41, 4.82, 6.28], [0.68, 12.76, 3.39], [0.81, 11.1, 14.62], [6.27, 5.24, 7.92], [9.16, 14.45, 4.51], [2.34, 14.67, 0.58], [13.93, 5.96, 2.42], [11.59, 3.71, 0.37], [0.43, 2.87, 0.36], [13.08, 13.11, 12.71], [3.66, 10.54, 4.52], [9.29, 2.75, 12.11], [8.29, 5.16, 1.62], [12.89, 2.55, 11.78], [6.07, 14.31, 1.72], [6.92, 8.34, 9.8], [0.51, 7.28, 14.29], [3.9, 8.06, 7.32], [9.04, 13.86, 12.65], [8.7, 4.52, 10.64], [0.6, 10.42, 6.68], [2.82, 12.39, 11.4], [4.92, 14.64, 12.79], [0.38, 2.56, 8.55], [1.46, 5.35, 2.65], [14.76, 9.18, 3.17], [4.71, 5.46, 3.38], [9.29, 5.86, 5.2], [1.44, 4.4, 11.87], [9.91, 12.53, 1.03]]}}, "density": {"method": "The volume that VASP's r²SCAN+rVV10 gave after the learned potential's quench.", "known_error": "It was about 4% under the measured density in 32 chalcogenide glasses and films.", "g_per_cm3": 4.74}, "thermal_conductivity": {"method": "Calculated by the harmonic theory of Allen and Feldman, in r²SCAN+rVV10 without spin, by our plane-wave PAW DFT code. That relaxed the cell's atoms again at its volume, to 0.003 eV/Å, and found its force constants by perturbation theory, at 300 eV and Γ. They were interpolated to 4×4×4 wavevectors, with the long-ranged forces of the Born charges. A mode's diffusivity sums its couplings to the others by the heat flux, and we gave that sum's delta function a Gaussian's standard deviation of 0.34 meV, which is four spacings of the lower half of the modes. The modes have Bose–Einstein statistics, and the structure is frozen at every temperature. Anharmonicity, the long free paths of sound waves, any electrons' heat and a film's interfaces are left out.", "known_error": "It usually reads low, and it failed its check on changes. For about 35 chalcogenide glasses and films at room temperature, it gave a median of about 0.75 of the measured value, and 0.6 to 1.15 for eight in ten. Most bulk selenides read about 0.7, as did Ge₂Sb₂Te₅, the best-measured film, while one laboratory's films and two Te-rich glasses mostly read high. It followed the changes among bulk Ge–Ga–Se glasses, but among like tellurides it did worse than assuming none. Other temperatures are unchecked, and many such glasses soften or crystallise below 600 K.", "cautions": ["Some of these results are doubtful; see the notes after them."], "at_300_k_w_per_m_k": 0.154, "along_x_y_and_z_at_300_k_w_per_m_k": [0.135, 0.167, 0.159], "by_temperature_w_per_m_k": {"100 K": 0.138, "150 K": 0.147, "200 K": 0.151, "250 K": 0.153, "300 K": 0.154, "400 K": 0.155, "500 K": 0.155, "600 K": 0.155}, "notes_on_the_results": {"cautions": ["In this cell, some interpolated modes away from Γ are imaginary, and are left out."]}}, "dielectric_response": {"method": "Perturbation theory in r²SCAN+rVV10 by our DFT code, on one shifted k-point, with the ions' part from the harmonic modes at Γ. One soft mode can dominate that part in a cell.", "known_error": "These weren't checked against measurements, and defect levels in a quenched cell's gap can inflate them. In 99 chalcogenide cells the electronic constant was a median 6% above that of a method in VASP, and the static one 9%. In this cell, the program warned that the k-points may be too few for this response.", "electronic_dielectric_constant": 8.42, "static_dielectric_constant": 21.7, "mean_born_charges_e": {"Ge": 2.55, "Sb": 2.98, "Se": -1.6}}, "run_times": ["r²SCAN+rVV10 relaxation, perturbation theory with a field and Allen–Feldman sums in our DFT code (103 atoms): 3,162 s on 16 vCPUs (AMD EPYC)."]}